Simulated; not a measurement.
{"fragment": "MoO2(NH2)Cl2", "formula": "MoH2NO2Cl2", "face": "β-Mo₂N(001)", "about": "Part of a network of reactions for the thermal atomic layer deposition of Mo2N on itself. The slab was cut from the crystal at rev-vdW-DF2's lattice (a = 4.244, c = 7.987 Å), and is 10.3 Å thick, with its lowest 67% of atoms held and Mo and N outermost. In rev-vdW-DF2 it had the lowest surface energy of 12 endings with the film's own formula, of 8 low-index faces that aren't polar, each in its smallest cell. In rev-vdW-DF2's tests of this slab with Cl, CO and an adatom, a finer k-mesh than the energies' moved an energy of adsorption by up to 0.03 eV (1.3%), a wider cell (where the site was the same) by 0.01 eV (0.4%), and more held layers by 0.01 eV (0.6%), where the percentages are of those energies' mean size. In rev-vdW-DF2 3.5% of the bulk crystal's phonon modes are imaginary, down to 125i cm⁻¹, so it may distort, though this slab didn't. By that functional's static energies this ending would take up more N wherever the film is stable, so a lone fragment here binds to a face that would probably be partly covered. Vibrations are taken on a rigid slab, so by the reduced mass the stretch of a bond to one of its N, other than H's, can be a quarter or more too low. The film is taken to be this form of the crystal, though it may grow in another, or be amorphous.", "method": "Plane-wave PAW DFT. rev-vdW-DF2 made the structures and vibrations, from starts that learned potentials proposed, and r²SCAN+rVV10, optB88-vdW and RPBE are single points on those structures. optB88-vdW is close kin to rev-vdW-DF2, so their agreement shows little, and RPBE has no dispersion, so it binds large fragments too weakly. A star marks what is adsorbed. Each fragment is alone in its cell on a clean face, where a film that grows is crowded and rough. Energies are electronic, with no zero-point energy unless they say so. The slab is Mo72N36, with its lowest 72 atoms held, in a cell of 1.08 nm² by 27.5 Å, with a dipole correction. Its k-mesh is 2×2 shifted for structures and 3×3 shifted for energies, which are extrapolated from a Gaussian smearing of 0.2 eV. Each energy had a search for lower electronic states. rev-vdW-DF2's also tested for a magnet, and the other methods have spin only where it found one. Free molecules and solids were relaxed in rev-vdW-DF2 too, in cells and meshes of their own, and each method has one cutoff for them and the slab. Atoms count as bonded within 1.22 times the sum of their covalent radii plus 0.1 Å, and hollows of different stacking aren't told apart. Wavenumbers are with the slab held still, so by the reduced mass the stretch of a bond to one of its atoms is too low, by up to about half where that atom is much the lighter.", "search": "The learned potential PET-MAD relaxed 112 starts, which were made by docking it at random sites. It then tried 96 changes to the lowest. Another learned potential relaxed 144 more starts. DFT relaxed 4 of the proposed structures.", "known_errors": ["Against 9 binding energies of H, O and small molecules on Ru, Rh and Ir, derived from measurements, the mean absolute error was 0.33 eV (29% of the mean size) in rev-vdW-DF2, 0.49 (43%) in r²SCAN+rVV10, 0.33 (29%) in optB88-vdW and 0.29 (25%) in RPBE. In rev-vdW-DF2, all of them were too strong. RPBE's error is mostly that of NH₃ and two alkanes, which it binds too weakly or not at all. In rev-vdW-DF2, 7 differences between them of over 0.2 eV (0.61 on average) were 25% off, and 100% had the right sign. So rev-vdW-DF2 missed our pass mark (0.2 eV and 25%, with differences under 50% off and 85% right in sign). Trends between faces are barely tested. No measured case had a halogen, a precursor or a large ligand, or was on Mo or a compound.", "In all 26 whole reactions that were checked against tabulated enthalpies (of metal halides, carbonyls and RuO₄), all four methods put the way from the gaseous precursor to the film too far uphill, by a mean 1.6 to 1.9 eV a molecule (47% to 57% of the mean size). Their spread doesn't show this error, and how it's shared among the steps is unknown.", "A random 75 early fragments were searched again, about three times as hard and from another seed. In rev-vdW-DF2 that found a state over 0.1 eV lower (3% of a mean formation energy) in 6 of them, by at most 0.8 eV. The larger ones among them had had about 50 to 65 starts on PET-MAD, where later ones have 112."], "first_starts_that_became_something_else_on_PET-MAD": {"MoO2(NH2)Cl* + Cl*": 33, "MoO2(NH2)* + 2 Cl*": 16, "MoO2Cl* + NH2* + Cl*": 7, "MoO(NH2)Cl* + Cl* + O*": 1, "others": 1}, "formation_energy_eV": {"reaction": "Mo(solid) + 2 HCl(g) + NH3(g) + 2 H2O(g) → MoO2(NH2)Cl2* + 3.5 H2(g)", "rev-vdW-DF2": -6.28, "r²SCAN+rVV10": -6.77, "optB88-vdW": -6.69, "RPBE": -4.34, "range": "2.43 eV, 40% of their mean size (0.49 eV without RPBE)", "signs": "agree"}, "in_rev-vdW-DF2": {"bonded": "Mo to 4 Mo; Cl to 1 Mo; N to 1 Mo; O to 1 Mo (×2)", "bonds_to_the_slab_Å": {"Mo1–Mo(s)": [2.73, 2.79, 2.91, 3.09], "Cl2–Mo(s)": [2.42], "N4–Mo(s)": [2.12], "O7–Mo(s)": [1.93], "O8–Mo(s)": [2.0]}, "own_bonds_Å": {"Mo1–Cl2": 2.63, "Mo1–Cl3": 2.38, "Mo1–N4": 2.17, "N4–H5": 1.02, "N4–H6": 1.02, "Mo1–O7": 1.92, "Mo1–O8": 1.83}, "bader_charge_e": -1.62, "bader_charges_e": {"Mo1": 1.75, "Cl2": -0.56, "Cl3": -0.53, "N4": -1.18, "H5": 0.38, "H6": 0.38, "O7": -0.94, "O8": -0.91}, "work_function_eV": {"clean": 4.15, "with_it": 5.48}, "d_band_centre_of_the_bonded_atoms_when_clean_eV": -0.3, "largest_move_of_a_slab_atom_Å": 0.17, "wavenumbers_cm-1": "67 75 119 131 149 151 181 220 241 272 286 323 397 434 489 513 593 639 680 722 769 1494 3365 3446", "poses_and_their_eV_above_it_on_the_structures_mesh": [["Mo to 4 Mo; Cl to 1 Mo; N to 1 Mo; O to 1 Mo (×2)", 0.0], ["Mo to 4 Mo; Cl to 1 Mo; N to 1 Mo; O to 1 Mo (×2)", 0.03], ["Mo to 4 Mo; Cl to 1 Mo; N to 1 Mo; O to 1 Mo (×2)", 0.14], ["Mo to 4 Mo; Cl to 1 Mo; N to 1 Mo; O to 1 Mo (×2)", 0.27]], "structure_Å": "Mo1 0.00 0.00 1.79; Cl2 1.79 1.90 2.14; Cl3 -0.07 -0.08 4.17; N4 -1.32 1.72 1.95; H5 -0.90 2.53 2.41; H6 -2.15 1.46 2.49; O7 1.53 -1.15 1.80; O8 -1.39 -1.19 1.72; Mo(s) 1.57 1.69 -0.26; Mo(s) -1.40 -1.24 -0.28; Mo(s) 1.51 -1.22 -0.13; Mo(s) -1.35 1.67 -0.17"}, "run_times": ["a search for a fragment's poses with the learned potential PET-MAD (116 atoms): 1,231 s on 16 vCPUs (Intel Xeon).", "relaxations with a learned potential, and not DFT (116 atoms): 31 s on one shared H100.", "rev-vdW-DF2 relaxation of a slab, 5 runs (108 to 116 atoms): 56 to 217 s each on 16 vCPUs (AMD EPYC).", "rev-vdW-DF2 single point on a slab, with a search for lower electronic states, 3 runs (108 to 116 atoms): 31 to 1,487 s each on 16 vCPUs (AMD EPYC, Intel Xeon).", "r²SCAN+rVV10 single point on a slab, with a search for lower electronic states, 2 runs (108 to 116 atoms): 227 to 260 s each on 16 vCPUs (AMD EPYC).", "optB88-vdW single point on a slab, with a search for lower electronic states, 2 runs (108 to 116 atoms): 78 to 95 s each on 16 vCPUs (AMD EPYC, Intel Xeon).", "RPBE single point on a slab, with a search for lower electronic states, 2 runs (108 to 116 atoms): 122 to 345 s each on 16 vCPUs (Intel Xeon).", "rev-vdW-DF2 force constants of an adsorbate by finite differences in the DFT code, 2 runs (116 atoms): 687 to 800 s each on 16 vCPUs (AMD EPYC, Intel Xeon)."]}